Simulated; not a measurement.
{"formula": "Zr5Ru4Rh", "space_group": "P4/mmm", "property": "Bader charges", "method": {"name": "r²SCAN, with Bader's analysis of the density", "program": "our DFT code", "known_error": "In our tests on over 100 crystals, our DFT code's and VASP's mean charges of an element differed by 0.01 e in the median, and by about 0.3 e at most, in perchlorates, where our DFT code's match a calculation with all the electrons."}, "notes": ["A Bader charge is not an oxidation state: in a salt it's usually smaller, and in an alloy it also counts how the atoms share the space.", "Our own script averages the atoms' charges, and gives any maximum of the density on a bond between two like atoms of a non-metal or metalloid to those atoms.", "Electrons between the atoms, as in an electride, count as an atom's unless the density has a maximum there."], "values": {"mean_charges_e": {"Zr": 1.55, "Ru": -1.55, "Rh": -1.55}, "mean_basin_volumes_Å3": {"Zr": 13.1, "Ru": 21.6, "Rh": 21.4}}, "structure": {"cell": {"a": 3.269, "c": 16.249}, "sites": [["Zr", "1a", 0, 0, 0], ["Zr", "2g", 0, 0, 0.1999], ["Zr", "2g", 0, 0, 0.3994], ["Ru", "2h", 0.5, 0.5, 0.1002], ["Ru", "2h", 0.5, 0.5, 0.3008], ["Rh", "1d", 0.5, 0.5, 0.5]], "relaxed_in": "r²SCAN", "starting_structure": "a calculated one from the Alexandria database"}, "ground_state": {"method": "r²SCAN", "program": "our DFT code", "energy_above_hull_meV_per_atom": 16, "magnetic_order": "none"}, "run_times": {"this_property": ["Our DFT code, r²SCAN single point with Bader charges (10 atoms, 484 k-points): 23 s on 4 vCPUs (AMD EPYC)."]}}